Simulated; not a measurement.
{"formula": "ErSi", "space_group": "Cmcm", "property": "relaxed structure and ground state", "method": {"name": "HSEsol", "program": "our DFT code", "in_general": "The crystal is relaxed with density functional theory in our DFT code, a plane-wave PAW code, using HSEsol, a hybrid of PBEsol with a quarter of exact exchange at short range, with spin. DFT starts from a learned potential's guess (PET-MAD or PET-OMat) where that lies near the starting structure, and from the starting structure too where the guess goes far. A few collinear magnetic orders are tried wherever a moment survives, and the relaxation keeps the starting symmetry unless such an order lowers it. All this is at 0 K, for perfectly ordered crystals, without zero-point energy, spin–orbit coupling, a Hubbard U or long-range dispersion forces. Here r²SCAN relaxes each crystal first and searches its magnetic orders. HSEsol then relaxes it again on a coarser k-mesh, and its energy is corrected to the usual mesh by the change that r²SCAN shows between the two. In HSE06, where we tested it, that leaves an error of about 2 meV per atom in an insulator, and up to 20 in a metal. Where both functionals give a crystal no moments and a gap of over 0.15 eV, and r²SCAN shows that the coarser mesh displaces its structure, that is corrected in the same way.", "caveats": ["Holding 4f in the core can leave false steps in formation energy against La and Lu, which keep it in the valence. We haven't measured them in HSEsol. A frozen 4f shell overstates the lanthanides' contraction. In our r²SCAN tests against measured cells, insulators' volumes were typically 2% too large with Pr or Nd and 1 to 2% too small with Dy to Tm, against 0.5% too large with Y, La or Lu.", "HSEsol keeps HSE06's screening length, which HSE06's authors chose partly by its agreement with 13 solids' measured band gaps.", "Our PAW files hold the 4f electrons of Er in the core, as those of a trivalent ion, so its 4f moments and levels are left out unless a method treats that shell by name."]}, "notes": ["Er is calculated as trivalent, with its 4f electrons held in the core, so their moment and levels are left out. Its PAW file is pslibrary's, regenerated by Quantum ESPRESSO 7.5's atomic code with an added f projector that was set by agreement with VASP.", "Holding 4f in the core can leave false steps in formation energy against La and Lu, which keep it in the valence. We haven't measured them in HSEsol. A frozen 4f shell overstates the lanthanides' contraction. In our r²SCAN tests against measured cells, insulators' volumes were typically 2% too large with Pr or Nd and 1 to 2% too small with Dy to Tm, against 0.5% too large with Y, La or Lu.", "HSEsol began from r²SCAN's result, and ran on a coarser k-mesh. Its energy is corrected to the usual mesh by the change that r²SCAN shows between the two, which in a metal leaves it uncertain by 5 to 20 meV per atom."], "values": {"volume_Å3_per_atom": 20.29, "density_g_per_cm3": 7.99, "band_gap_eV": 0.0, "magnetic_order_without_4f_moments": "none"}, "structure": {"cell": {"a": 4.188, "b": 10.334, "c": 3.75}, "sites": [["Er", "4c", 0, 0.1405, 0.25], ["Si", "4c", 0, 0.4228, 0.25]], "relaxed_in": "HSEsol", "starting_structure": "a measured one from the Crystallography Open Database", "before_relaxation": {"space_group": "Cmcm", "cell": {"a": 4.195, "b": 10.353, "c": 3.779}, "sites": [["Er", "4c", 0, 0.142, 0.25], ["Si", "4c", 0, 0.413, 0.25]]}}, "measured": ["Measured at an unlisted temperature: a = 4.195 Å, b = 10.353 Å and c = 3.779 Å (Thuéry et al., Journal of Magnetism and Magnetic Materials 109, 197, 1992; COD 1528129). The relaxed volume is 1.1% smaller. In the measured cell, the relaxed fractional coordinates put every atom within 0.11 Å of its measured place."], "notes_on_the_results": {"notes": ["Relaxed ErSi: space group Cmcm, 4 atoms in the primitive cell, 20.29 Å³ per atom, 7.99 g/cm³", "Neighbours: Er has 7 Si (4 at 2.89, 1 at 2.92 and 2 at 3.07 Å) and 6 Er (2 at 3.46 and 4 at 3.61 Å). Si has 2 Si at 2.46 Å (99° apart) and 7 Er (4 at 2.89, 1 at 2.92 and 2 at 3.07 Å).", "Formation energy: −0.951 eV per atom, from hcp Er (space group P6_3/mmc) and Si (space group Fd-3m).", "Magnetism: no moments. Er's 4f moment is left out, since its 4f electrons are held in the core. No lower state with moments came from a search in r²SCAN.", "r²SCAN had relaxed the crystal to 20.83 Å³ per atom.", "Band gap (HSEsol): none, so it is a metal."]}, "run_times": {"this_calculation": ["Our DFT code, r²SCAN single point, 12 runs: from 3 s (4 atoms, 432 k-points, light settings) to 42 s (4 atoms, 2,688 k-points) on 4 vCPUs, summing to 1.8 min.", "Our DFT code, r²SCAN single point, 2 runs (8 atoms, spin-polarised, light settings): 6 s (240 k-points) and 7 s (200 k-points) on 16 vCPUs.", "Our DFT code, r²SCAN relaxation (4 atoms, 448 k-points, 5 steps): 10 s on 4 vCPUs (AMD EPYC).", "Our DFT code, r²SCAN relaxation (4 atoms, 2,600 k-points, 5 steps): 15 s on 16 vCPUs (Intel Xeon).", "Our DFT code, HSEsol relaxation (4 atoms, 256 k-points, 6 steps): 4.7 min on 16 vCPUs (Intel Xeon).", "Together these used 91 vCPU-minutes."]}}